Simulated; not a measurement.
{"formula": "BaTa2O6", "space_group": "Pmma", "property": "effective masses", "method": {"name": "r²SCAN without spin–orbit coupling or phonons, as the bare bands' conductivity masses, averaged over each edge's carriers at 300 K", "program": "The DFT code and BoltzTraP2 26.3.1", "known_error": "We have no test on bands as narrow as its holes', whose masses depend strongly on the functional, and whose real carriers often hop as small polarons, while in our tests the electrons' masses of 12 semiconductors were 8% off HSE06's."}, "notes": ["A carrier's mass is the harmonic mean over directions.", "The distance to the next band is the least at one k-point, among the states within 0.1 eV of the edge.", "Spin–orbit coupling on its heavy atoms can change the masses markedly.", "Values are capped at 50 mₑ. A heavier mass is only rough, and the interpolation's noise can make it far too light.", "Coordinates of k are in the reciprocal axes of the conventional cell.", "The remaining notes are on the crystal's structure and ground state.", "In a wide-gap oxide of Ti, V, Nb, Ta, Mo or W, the gap in r²SCAN is typically 0 to 15% below the measured edge of absorption, by our tests."], "structure": {"cell": {"a": 10.467, "b": 3.922, "c": 6.194}, "sites": [["Ba", "2e", 0.25, 0, 0.1848], ["Ta", "4j", 0.0759, 0.5, 0.7151], ["O", "2b", 0, 0.5, 0], ["O", "2f", 0.25, 0.5, 0.8377], ["O", "4i", 0.0815, 0, 0.7205], ["O", "4j", 0.1083, 0.5, 0.3975]], "relaxed_in": "r²SCAN", "starting_structure": "a calculated one from the Open Quantum Materials Database"}, "values": {"electron_mass_mₑ": 0.67, "electron_masses_by_direction_mₑ": {"along b": 0.31, "along c": 0.81, "along a": 31}, "electron_density_of_states_mass_mₑ": 2.0, "effective_density_of_conduction_states_at_300_K_per_cm3": 7.1e+19, "conduction_bottom_at": "zone-boundary point k = (0.5, 0, 0.5)", "distance_to_the_next_conduction_band_eV": 0.0, "hole_mass_mₑ": 3.6, "hole_masses_by_direction_mₑ": {"along b": 1.3, "along c": 20, "along a": "over 50"}, "hole_density_of_states_mass_mₑ": 6.8, "effective_density_of_valence_states_at_300_K_per_cm3": 4.4e+20, "valence_top_at": "zone-boundary point k = (0, 0.5, 0)", "distance_to_the_next_valence_band_eV": 0.0}, "ground_state": {"method": "r²SCAN", "program": "dft", "energy_above_hull_meV_per_atom": 24, "magnetic_order": "none"}, "notes_on_the_results": {"notes": ["Two bands meet at the conduction bottom.", "Holes, whose edge lies at the zone-boundary point k = (0, 0.5, 0): 1.28 mₑ along b, 19.6 along c and 73 along a, with a harmonic mean of 3.56. Their density-of-states mass, with all bands and valleys, is 6.79 mₑ. At the edge's own wavevector, the next band lies 0.04 eV lower. Among the states within 0.1 eV of the edge, that vertical distance falls to zero.", "The remaining notes are on the crystal's structure and ground state.", "The crystal lies 24 meV per atom above another structure of this formula, one built by analogy with a form of BaNb₂O₆, in space group Pbam."]}, "run_times": {"this_property": ["r²SCAN single point with band energies, 6 runs (18 atoms, 40 k-points): from 7 s (bands at 48 k-points) to 16 s (bands at 320 k-points) on 16 vCPUs (AMD EPYC), summing to 71 s.", "r²SCAN single point with band energies (18 atoms, 40 k-points, bands at 1 k-point): 9 s on 4 vCPUs (AMD EPYC).", "BoltzTraP2, band interpolation and Boltzmann transport (18 atoms, 6 bands, 736 irreducible k-points): 18 s on 4 vCPUs (Intel Xeon).", "Together these used 21 vCPU-minutes."]}}